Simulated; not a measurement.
{"formula": "ScAl3", "space_group": "P6_3/mmc", "property": "Bader charges", "method": {"name": "r²SCAN, with Bader's analysis of the density", "program": "our DFT code", "known_error": "In our tests on over 100 crystals, our DFT code's and VASP's mean charges of an element differed by 0.01 e in the median, and by about 0.3 e at most, in perchlorates, where our DFT code's match a calculation with all the electrons."}, "notes": ["Sites are numbered by element in the order of the structure's list, and are given only where an element's atoms differ by 0.05 e or more.", "A Bader charge is not an oxidation state: in a salt it's usually smaller, and in an alloy it also counts how the atoms share the space.", "Our own script averages the atoms' charges, and gives any maximum of the density on a bond between two like atoms of a non-metal or metalloid to those atoms.", "Electrons between the atoms, as in an electride, count as an atom's unless the density has a maximum there."], "structure": {"cell": {"a": 5.834, "c": 9.281}, "sites": [["Sc", "2a", 0, 0, 0], ["Sc", "2c", "1/3", "2/3", 0.25], ["Al", "6g", 0.5, 0, 0], ["Al", "6h", 0.8242, 0.6484, 0.25]], "relaxed_in": "r²SCAN", "starting_structure": "a calculated one from the Alexandria database"}, "values": {"mean_charges_e": {"Sc": 1.28, "Al": -0.43}, "charges_of_unlike_sites_e": {"Al1": -0.33, "Al2": -0.52}, "mean_basin_volumes_Å3": {"Sc": 11.6, "Al": 18.9}}, "ground_state": {"method": "r²SCAN", "program": "our DFT code", "energy_above_hull_meV_per_atom": 14, "magnetic_order": "none"}, "notes_on_the_results": {"notes": ["The remaining notes are on the crystal's structure and ground state.", "The crystal lies 14 meV per atom above another structure of this formula, one from the Materials Project in space group Pm-3m."]}, "run_times": {"this_property": ["Our DFT code, r²SCAN single point with Bader charges (16 atoms, 486 k-points): 24 s on 4 vCPUs (AMD EPYC)."]}}